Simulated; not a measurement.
{"formula": "CsTlIBr", "space_group": "R3m", "property": "relaxed structure and formation energy", "method": {"name": "r²SCAN+rVV10", "program": "our DFT code"}, "notes": ["A learned potential took the relaxation's first steps, and DFT finished it. No distortion of lower symmetry was looked for, except any that an order of spins or orbitals brings, so the crystal may be unstable against one.", "The values with spin–orbit coupling rest on a further run, with no atom moved. All the others leave it out. In our tests on six compounds, our DFT code and VASP differed by 0.01 eV per atom on average in the coupling's effect on the formation energy.", "The hull is built from a list of measured and predicted phases of these elements, in the same method. Most of those were relaxed by a learned potential and then loosely by DFT, which in a few left the potential's cell as it was.", "Without spin–orbit coupling, which lowers free atoms of Tl, Pb, Bi and Po, the cohesive energy is too high.", "The formation energy is relative to bcc Cs, hcp Tl, solid I₂ and solid Br₂.", "Our list of phases has no other structure of this formula, so none was compared.", "Without spin–orbit coupling, the gap in r²SCAN+rVV10 of a halide of Tl or Pb is typically about 10% too narrow.", "With spin–orbit coupling a gap in r²SCAN+rVV10 is usually too narrow, so it needn't be nearer the real one than the gap without."], "structure": {"cell": {"a": 4.874, "c": 25.944}, "sites": [["Cs", "3a", 0, 0, 0], ["Tl", "3a", 0, 0, 0.157], ["I", "3a", 0, 0, 0.5688], ["Br", "3a", 0, 0, 0.7514]], "relaxed_in": "r²SCAN+rVV10", "before_relaxation": {"source": "a calculated one from the Alexandria database", "space_group": "R3m", "cell": {"a": 5.012, "c": 26.352}, "sites": [["Cs", "3a", 0, 0, 0], ["Tl", "3a", 0, 0, 0.1586], ["I", "3a", 0, 0, 0.5693], ["Br", "3a", 0, 0, 0.7506]]}}, "values": {"formation_energy_eV_per_atom": -1.324, "energy_above_hull_meV_per_atom": 67, "cohesive_energy_eV_per_atom": 2.84, "band_gap_eV": 3.41, "gap_is_direct": true, "least_direct_gap_eV": 3.41, "density_g_per_cm3": 5.08, "volume_Å3_per_atom": 44.47, "magnetic_order": "none", "formation_energy_with_spin_orbit_eV_per_atom": -1.278, "band_gap_with_spin_orbit_eV": 3.07, "least_direct_gap_with_spin_orbit_eV": 3.1, "dimensions_of_bonding": 3, "is_polar": true, "nearest_neighbours_Å": {"Tl–Br": 3.38, "Tl–I": 3.47, "Cs–Br": 3.57}, "neighbours": {"Cs": "3 Br at 3.57 Å and 3 I at 3.79 Å [CsBr₃I₃ trigonal prism]", "Tl": "3 Br at 3.38 Å and 3 I at 3.47 Å [TlBr₃I₃ octahedron]", "I": "3 Tl at 3.47 Å and 3 Cs at 3.79 Å", "Br": "3 Tl at 3.38 Å and 3 Cs at 3.57 Å"}, "lowest_mixture_of_other_formulas": [{"formula": "CsBr", "space_group": "Pm-3m", "share_of_atoms": 0.5, "formation_energy_eV_per_atom": -2.06, "structure_is_from": "the Materials Project"}, {"formula": "TlI", "space_group": "Cmcm", "share_of_atoms": 0.5, "formation_energy_eV_per_atom": -0.724, "structure_is_from": "the Materials Project"}], "energy_above_that_mixture_meV_per_atom": 67}, "notes_on_the_results": {"notes": ["Through its 3 I and 3 Br, Tl shares edges with 6 Tl. That count leaves out Cs.", "No moments survive from a start with parallel spins.", "The band gap is direct, at the zone-boundary point k = (0, 0, 1.5). Here k is in the reciprocal axes of the conventional cell."], "on_the_method": {"known_error": "On compounds with a large volume per atom in our tests, it missed measured formation enthalpies by 0.06 eV per atom and volumes by 1.7% on average. Its competing phases and elements may have used any of our builds. Put on one zero, their energies agreed within 0.13 meV per atom in nine of ten, but about one magnetic run in fifty ended in another state."}}, "run_times": {"relaxation_and_ground_state": ["The learned potential PET-MAD, first guess at the structure, which DFT may not use (4 atoms): 8 s on 4 vCPUs (AMD EPYC).", "Our DFT code, r²SCAN+rVV10 single point, 2 runs (4 atoms): 4 s (32 k-points) and 11 s (50 k-points, spin-polarised) on 4 vCPUs (Intel Xeon).", "Our DFT code, r²SCAN+rVV10 relaxation, 2 runs (4 atoms): 15 s (50 k-points, 6 steps) and 21 s (256 k-points, 3 steps) on 4 vCPUs (Intel Xeon).", "Our DFT code, r²SCAN+rVV10 single point with band energies, 2 runs (4 atoms, 50 k-points): 13 s (bands at 14 k-points) and 16 s (bands at 56 k-points) on 4 vCPUs (Intel Xeon).", "Our DFT code, r²SCAN+rVV10+SOC single point with band energies (4 atoms, 32 k-points, bands at 9 k-points): 19 s on 4 vCPUs (Intel Xeon).", "Our DFT code, r²SCAN+rVV10+SOC single point with band energies (4 atoms, 32 k-points, with a search for the band edges over many further k-points): 8 s on 16 vCPUs (Intel Xeon).", "Together these used 9.3 vCPU-minutes."]}}